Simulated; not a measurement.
{"formula": "FeIn2AlO6", "space_group": "R3", "property": "magnetic ground state among collinear orders", "method": {"name": "r²SCAN+U (U = 2.5 eV on Fe)", "program": "dft", "known_error": "On oxides and halides with a U in our tests, it told rightly whether a magnet has a net moment or is an antiferromagnet in 158 of 184, missed measured ordered moments by 0.3 μB on average, and gave an order to 10 of 11 that really have none. Its competing phases and elements may have used one too. Put on one zero, their energies agreed within 0.13 meV per atom in nine of ten, but about one magnetic run in fifty ended in another state."}, "notes": ["The moments are spins alone, and a site's is that within a sphere whose radius is about 0.4 of its atom's shortest bond.", "A label such as O1 counts that element's sites, in the structure's order.", "In our tests on oxides, the gap in r²SCAN with a U missed measured ones by 0.5 eV on average, and was about as often too wide as too narrow."], "caution": "Some of these results are doubtful; see the notes after them.", "values": {"magnetic_order": "antiferromagnetic", "kind_of_order_is_decided_in_this_method": true, "net_moment_μB_per_formula_unit": 0.0, "site_moments_μB": {"Fe": [3.98, -3.98], "O1": [0.07, -0.07], "O2": [0.11, -0.11]}, "list_of_orders": [{"order": "the ground state's order (spins opposed in 2/3 of the Fe–Fe pairs at 5.22 Å and 2/3 at 5.48 Å)", "energy_meV_per_magnetic_atom": -5.0}, {"order": "spins opposed in 2/3 of the Fe–Fe pairs at 5.22 Å and 1/3 at 5.48 Å", "energy_meV_per_magnetic_atom": -3.8}, {"order": "spins opposed in none of the Fe–Fe pairs at 5.22 Å and all at 5.48 Å", "energy_meV_per_magnetic_atom": -3.6}, {"order": "parallel spins", "energy_meV_per_magnetic_atom": 0}]}, "structure": {"cell": {"a": 5.222, "c": 13.735}, "sites": [["Fe", "3a", 0, 0, 0], ["In", "3a", 0, 0, 0.2173], ["In", "3a", 0, 0, 0.7218], ["Al", "3a", 0, 0, 0.5046], ["O", "9b", 0.0031, 0.3854, 0.77], ["O", "9b", 0.0255, 0.6292, 0.2655]], "relaxed_in": "r²SCAN+U (U = 2.5 eV on Fe)", "starting_structure": "a calculated one from the Alexandria database"}, "ground_state": {"method": "r²SCAN+U", "program": "dft", "energy_above_hull_meV_per_atom": 60}, "notes_on_the_results": {"notes": ["By their coarse meshes of k-points, the list's energies can be several meV off.", "Spins are opposed in 2/3 of the Fe–Fe pairs at 5.22 Å and in 2/3 at 5.48 Å. The spins form alternating (012) layers, 3.8 Å apart.", "This is the lowest state found from five collinear starts. The list's distances and energies, per Fe, are from rougher runs with fewer k-points, on the structure relaxed from parallel spins. With the full k-points, and relaxed only where that promised a gain, this state lies 5.0 meV per Fe below parallel spins. Relaxing this order promised next to no gain, so its structure is the one to which the parallel start relaxed. The list leaves out the state without moments, which lies at +2807."]}}